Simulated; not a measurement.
{"formula": "TmTe", "space_group": "Fm-3m", "property": "a first look at the phonon spectrum and its stability", "method": {"name": "harmonic phonons in a learned potential, starting from the crystal as relaxed in r²SCAN+rVV10", "program": "the learned potential PET-OMat", "settings": {"potential": "PET-OMat"}, "run_in": "PET-OMat", "by_quantity": ["highest phonon at Γ without LO–TO splitting: PET-OMat, harmonic, on a structure that the potential relaxed and DFT didn't"], "in_general": "The potential, and not DFT, relaxes the crystal. Force constants come from moving each atom in a supercell. A potential has no electric fields or spins, so the LO–TO splitting is missing. In PET-MAD, 14 of 217 non-magnetic crystals known at room temperature have imaginary modes, and nine in ten of the stable ones' entropies lie within 8% of measured ones (CRC Handbook; Robie and Hemingway, 1995). The potential gives the forces, and no DFT is run. Our own scripts relax the crystal, and find the force constants and frequencies at the calculated wavevectors. phonopy interpolates, and the scripts sum over its modes.", "caveats": ["Our PAW files hold the 4f electrons of Tm in the core, as those of a trivalent ion, so its 4f moments and levels are left out unless a method treats that shell by name. The crystal may really hold Tm²⁺, and values for the trivalent ion would then be far off through no fault of the functionals."]}, "notes": ["Dispersion: every mode's frequency in cm⁻¹ along three lines from Γ, in the reciprocal axes of the conventional cell, up to the wave that doubles the primitive cell. A point with * is interpolated."], "caution": "Some of these results are doubtful; see the notes after them.", "values": {"has_no_imaginary_phonon_by_a_learned_potential": false, "lowest_optical_phonon_at_Γ_(negative_if_imaginary)_by_a_learned_potential_in_cm⁻¹": 145, "highest_phonon_at_Γ_without_the_LO_shift_by_a_learned_potential_in_cm⁻¹": 145, "lowest_phonon_among_the_waves_that_double_the_cell_(negative_if_imaginary)_by_a_learned_potential_in_cm⁻¹": -38, "most_imaginary_phonon_(negative_or_0_if_there_is_none)_by_a_learned_potential_in_cm⁻¹": -38, "top_of_the_phonon_spectrum_by_a_learned_potential_in_cm⁻¹": 146, "mean_phonon_frequency_by_a_learned_potential_in_cm⁻¹": null, "ratio_of_the_lowest_phonon_gap's_upper_edge_to_its_lower_(1_if_there_is_no_gap)_by_a_learned_potential": null, "zero-point_energy_by_a_learned_potential_in_meV_per_atom": null, "vibrational_entropy_at_298_K_by_a_learned_potential_in_J/(K·mol_of_atoms)": null, "harmonic_heat_capacity_at_298_K_by_a_learned_potential_in_J/(K·mol_of_atoms)": null}, "structure": {"cell": {"a": 6.023}, "sites": [["Tm", "4a", 0, 0, 0], ["Te", "4b", 0.5, 0.5, 0.5]], "relaxed_in": "r²SCAN+rVV10", "starting_structure": "a measured one from the Crystallography Open Database"}, "notes_on_the_results": {"notes": ["Harmonic phonons in the learned potential PET-OMat, which learned PBE, from moving each atom in a supercell at least 21 Å across. The potential itself relaxed the crystal, to 28.12 Å³ per atom, and every value here is for that structure, which DFT didn't relax.", "Stability: there are imaginary modes at 3 of the 11 wavevectors that were calculated. The lowest mode is 38i cm⁻¹ at X. It has 68% of its kinetic energy on Tm and 32% on Te, and moves the atoms mostly along the wavevector. Tm moves furthest. So in this potential the crystal would distort at 0 K. A potential can invent such a mode, and only DFT can settle it.", "At Γ the optical modes are at 145 (×3) cm⁻¹. No mode elsewhere is higher.", "On the zone's boundary, where a wave doubles the cell, the lowest mode at each point is 38i cm⁻¹ at X and 14 cm⁻¹ at L.", "The following don't count as values, since they need every mode to be real. With every imaginary mode, which is 4.3% of all, taken as a real one of the same size, the sums over the zone give a mean frequency of 89 cm⁻¹, a zero-point energy of 16.5 meV per atom, and at 298 K an entropy of 52.5 and a heat capacity of 24.5 J/(K·mol of atoms). The lowest gap in the spectrum runs from 81 to 120 cm⁻¹.", "Along (ζ, 0, 0), ζ = 0: 0 (×3), 145 (×3); ζ = 1/4*: 3 (×2), 53, 136, 145 (×2); ζ = 1/2: 19 (×2), 69, 124, 144 (×2); ζ = 3/4*: 8i, 20 (×2), 139, 145 (×2); ζ = 1: 38i, 13 (×2), 145 (×2), 146.", "Along (ζ, ζ, 0), ζ = 0: as above; ζ = 1/4: 13, 51, 57, 135, 136, 145; ζ = 1/2: 25, 54, 76, 121, 127, 144; ζ = 3/4: 22i, 37, 48, 136, 136, 144; ζ = 1: 38i, 13 (×2), 145 (×2), 146.", "Along (ζ, ζ, ζ), ζ = 0: as above; ζ = 1/8*: 26 (×2), 33, 143, 143 (×2); ζ = 1/4*: 51 (×2), 61, 135, 136 (×2); ζ = 3/8*: 55, 72 (×2), 126 (×2), 130; ζ = 1/2: 14, 81 (×2), 120 (×2), 132."], "on_the_method": {"caveats": ["Stability: there are imaginary modes at 3 of the 11 wavevectors that were calculated.", "The following don't count as values, since they need every mode to be real. With every imaginary mode, which is 4.3% of all, taken as a real one of the same size, the sums over the zone give a mean frequency of 89 cm⁻¹, a zero-point energy of 16.5 meV per atom, and at 298 K an entropy of 52.5 and a heat capacity of 24.5 J/(K·mol of atoms)."]}}, "run_times": {"this_calculation": ["The learned potential PET-OMat, relaxation, and finite-displacement phonons in a supercell (256 atoms, 12 displacements): 14 s on 4 vCPUs (AMD EPYC).", "phonopy, phonon spectrum and thermal properties from given force constants (2 atoms): 2 s on 4 vCPUs (AMD EPYC).", "phonopy, phonon dispersion from given force constants (2 atoms): 1 s on 4 vCPUs (AMD EPYC).", "Together these used 68 vCPU-seconds."]}}